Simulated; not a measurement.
{"material": "Hf on CdTe(110)", "family": "semiconductors under one contact", "design": {"semiconductor": "CdTe", "face": "(110)", "contact": "Hf"}, "name": "Hf on CdTe(110)", "semiconductor": "CdTe", "semiconductor_face": "(110)", "contact": "Hf", "contact_structure": "hcp", "contact_space_group": "P6_3/mmc", "spin": "none, so any magnetic order is left out", "terminating_element": null, "segregated_element": null, "method": "Periodic cells of alternating semiconductor and contact, each with two interfaces and its own orientation of the contact, which takes the strain. The learned potential PET-MAD chose each cell's endings and arrangement. Our DFT code then relaxed all but the semiconductor's middle in r²SCAN (PAW, 480 eV). A barrier joins r²SCAN's Fermi level to the bulk's HSE06 band edges through the electrostatic potential in that middle, with spin–orbit coupling in the valence edge. It and the interface energy are means of the cell's two interfaces. The interface energy is against the bulk semiconductor and the strained contact, whose strain energy is the learned potential's, at the chemical potentials given, which are in the middle of any range that is left free, and against the pure element for any added atoms. That with no reservoir has each cell at the potentials that favour it least, of those that the two crystals allow. A relaxation has settled once its forces are under 0.12 eV/Å and the next step promises under 0.03 eV, or once they are under 0.35 eV/Å and two steps have gained under 0.03 eV.", "check_against_measurements": {"summary": "The calculated electron barriers were compared with 84 published values, for cleanly laid metals and a few silicides on 16 semiconductors, and their difference between two semiconductors under one contact was 0.42 eV off (root mean square), or 0.38 eV without two partly finished cases. Diamond, SiC, GaN and ZnO were then set aside, as their barriers had been 0.6 to 1.2 eV off in separate checks of changing the contact, and on the other eleven it was 0.30 eV off, against 0.58 eV for predicting none, with barriers that were 0.16 eV too low on average, and nearly 0.4 eV on ZnS, ZnTe and CdTe. The difference between two contacts on one III–V crystal was worse than predicting none, and so was that between two nitrides or other such compounds on Si or Ge. On Ge, counting a later comparison, six of the seven contacts that were calculated under 0.35 eV measure 0.49 to 0.60. The ordered alloys, InAs, GaSb, AlSb, AlP, BP, BAs, BeTe, CdSe, the polar faces of CdS, compound contacts on any of these but Si and Ge, hole barriers, interface energies and the effect of changing the face are unchecked.", "properties": {"electron barrier": {"bar": "missed, with an error in a change of 0.42 eV, against a bar of 0.40 and 1.50 for predicting no change, once two partly finished cases are counted", "least_change_taken_as_resolved": "0.45 eV"}}, "failed": {"a barrier's change between two contacts on one III–V crystal": "an error in a change of 0.22 eV, against a bar of 0.40 and 0.17 for predicting no change", "a barrier's change between two nitrides or other such compounds on Si or Ge": "an error in a change of 0.36 eV, against a bar of 0.40 and 0.26 for predicting no change"}}, "notes": ["every interface is clean and at 0 K; the search lets the outer 3 to 4 Å of each crystal mix, which for a reactive metal can take up most or all of the contact, as that may be only 11 Å thick", "the search is short and can miss the lowest arrangement, and the barriers have no image lowering or band bending", "the k-mesh is shifted to leave out the zone's centre, so states at a band's very edge aren't sampled; a negative barrier means that the Fermi level lies in the band, and its size is rough", "VASP supplied the band edges' small steps from the k-mesh to the true extrema, and the spin–orbit shift"], "caution": "Some of these results are doubtful; see the notes after them.", "electron_barrier_eV": -0.24, "hole_barrier_eV": 1.48, "hse06_band_gap_eV": 1.24, "interface_energy_J_per_m2": 0.35, "interface_energy_with_no_reservoir_J_per_m2": 0.55, "values_are": "means over the cells", "cells_without_a_result": 0, "barrier_standard_error_eV": 0.1, "barrier_standard_error_is": "from the 0.14 eV by which such a contact's cells usually scatter", "chemical_potentials_against_the_elements_eV": {"Cd": -0.57, "Te": -0.57, "Hf": 0.0}, "cells": [{"contact_face": "(0001)", "contact_strains_percent": [-0.1, -6.3], "area_angstrom2": 91.3, "formula": "Cd31Hf74Te35", "electron_barrier_eV": -0.27, "hole_barrier_eV": 1.52, "interface_energy_J_per_m2": 0.35, "rough_electron_barriers_at_the_semiconductors_upper_and_lower_faces_from_the_field_in_its_middle_eV": [-0.42, -0.13], "depth_of_the_deepest_atom_whose_bonding_differs_from_the_bulks_angstrom": 4.7, "k_mesh": [4, 2, 1], "largest_force_eV_per_angstrom": 0.078, "relaxation_settled": true, "thickest_mixed_layer_angstrom": 0.8, "contact_atoms": 74, "contact_atoms_over_3.6_angstrom_from_the_semiconductors": 48, "structure_from_the_learned_potential": {"lattice_angstrom": [[4.639, 6.561, 0.0], [-9.278, 6.561, 0.0], [-5.54, 1.001, 41.801]], "species": ["Hf", "Hf", "Hf", "Hf", "Hf", "Hf", "Hf", "Hf", "Hf", "Hf", "Hf", "Hf", "Te", "Te", "Hf", "Te", "Hf", "Hf", "Hf", "Hf", "Hf", "Hf", "Cd", "Te", "Cd", "Te", "Cd", "Cd", "Te", "Te", "Te", "Te", "Cd", "Cd", "Cd", "Te", "Te", "Te", "Cd", "Cd", "Cd", "Te", "Te", "Te", "Cd", "Cd", "Cd", "Te", "Te", "Te", "Cd", "Cd", "Cd", "Te", "Te", "Te", "Cd", "Cd", "Cd", "Te", "Te", "Te", "Cd", "Cd", "Cd", "Te", "Te", "Te", "Cd", "Cd", "Cd", "Cd", "Cd", "Cd", "Te", "Te", "Te", "Cd", "Cd", "Te", "Cd", "Te", "Te", "Te", "Te", "Hf", "Hf", "Hf", "Hf", "Hf", "Hf", "Hf", "Hf", "Hf", "Hf", "Hf", "Hf", "Hf", "Hf", "Hf", "Hf", "Hf", "Hf", "Hf", "Hf", "Hf", "Hf", "Hf", "Hf", "Hf", "Hf", "Hf", "Hf", "Hf", "Hf", "Hf", "Hf", "Hf", "Hf", "Hf", "Hf", "Hf", "Hf", "Hf", "Hf", "Hf", "Hf", "Hf", "Hf", "Hf", "Hf", "Hf", "Hf", "Hf", "Hf", "Hf", "Hf", "Hf", "Hf", "Hf"], "cartesian_positions_angstrom": [[-1.598, 6.54, -14.666], [1.27, 5.311, -14.536], [-2.063, 9.544, -14.6], [-4.652, 7.794, -14.645], [3.748, 7.137, -14.556], [-4.204, 4.804, -14.486], [-5.072, 10.694, -14.55], [-1.267, 3.499, -14.479], [-7.196, 5.943, -14.416], [1.688, 2.357, -14.393], [0.858, 8.325, -14.452], [-0.508, 5.133, -12.135], [-3.252, 6.615, -12.282], [-4.54, 12.372, -12.091], [-3.713, 9.522, -12.056], [-5.903, 4.53, -11.934], [1.936, 6.94, -11.885], [-6.124, 7.534, -11.952], [-3.029, 3.484, -11.844], [-0.044, 2.174, -11.833], [2.429, 3.903, -11.788], [-0.847, 8.232, -11.893], [0.192, 6.202, -9.529], [-1.96, 2.077, -9.514], [-5.043, 9.446, -9.511], [-7.562, 8.059, -9.448], [-2.774, 5.41, -9.482], [3.095, 5.606, -9.318], [-2.355, 8.43, -9.274], [-4.603, 5.142, -7.135], [-4.715, 11.448, -6.966], [-0.011, 4.975, -6.986], [-2.173, 9.968, -6.853], [-7.088, 9.734, -6.956], [-2.408, 3.417, -6.756], [-2.32, 8.201, -4.639], [-6.959, 8.201, -4.639], [-2.32, 1.64, -4.639], [-4.639, 6.561, -4.639], [-9.278, 6.561, -4.639], [0.0, 6.561, -4.639], [-4.639, 4.92, -2.32], [-4.639, 11.481, -2.32], [0.0, 4.92, -2.32], [-2.32, 9.841, -2.32], [-6.959, 9.841, -2.32], [-2.32, 3.28, -2.32], [-2.32, 8.201, 0.0], [-6.959, 8.201, 0.0], [-2.32, 1.64, 0.0], [-4.639, 6.561, 0.0], [-9.278, 6.561, 0.0], [0.0, 6.561, 0.0], [-4.639, 4.92, 2.32], [-4.639, 11.481, 2.32], [0.0, 4.92, 2.32], [-2.32, 9.841, 2.32], [-6.959, 9.841, 2.32], [-2.32, 3.28, 2.32], [-2.32, 8.201, 4.639], [-6.959, 8.201, 4.639], [-2.32, 1.64, 4.639], [-4.639, 6.561, 4.639], [-9.278, 6.561, 4.639], [0.0, 6.561, 4.639], [-4.568, 5.027, 7.086], [-4.608, 11.27, 6.77], [-0.12, 4.97, 7.016], [-2.144, 9.879, 6.876], [-7.105, 9.948, 6.836], [-2.348, 3.225, 7.008], [-9.153, 6.64, 8.676], [-4.636, 6.946, 9.18], [-0.117, 6.54, 9.38], [2.375, 7.927, 9.27], [-7.078, 8.378, 9.192], [-2.249, 8.439, 9.308], [1.114, 2.302, 11.818], [-2.545, 9.268, 12.027], [-0.746, 5.272, 11.932], [3.041, 7.671, 12.032], [-7.664, 5.787, 12.075], [-4.407, 6.834, 12.181], [-6.048, 10.843, 12.184], [0.521, 9.362, 12.322], [2.335, 5.688, 14.506], [-0.474, 6.957, 14.304], [-3.016, 5.037, 14.038], [0.332, 0.81, 14.374], [-0.034, 3.78, 14.328], [-6.031, 6.157, 14.483], [-3.948, 10.912, 14.424], [-3.382, 7.954, 14.62], [-6.428, 9.111, 14.464], [2.095, 8.672, 14.664], [-1.031, 9.869, 14.662], [4.137, 5.772, 16.945], [-1.372, 5.151, 16.715], [1.18, 6.956, 17.008], [-4.293, 6.302, 16.956], [1.649, 3.974, 16.948], [-7.234, 7.55, 16.992], [-4.706, 9.322, 16.992], [-1.717, 8.121, 17.081], [-3.853, 3.395, 17.046], [-0.85, 2.183, 17.034], [-2.242, 11.131, 17.057], [-0.088, 3.83, 19.53], [-0.502, 6.79, 19.589], [-3.472, 7.998, 19.601], [-6.43, 9.185, 19.572], [2.013, 8.588, 19.598], [-0.927, 9.785, 19.616], [-3.907, 10.973, 19.595], [2.448, 5.616, 19.596], [-3.01, 5.02, 19.5], [-5.986, 6.2, 19.57], [0.332, 0.826, 19.569], [-1.317, 5.169, 22.099], [-1.726, 8.147, 22.152], [-4.685, 9.343, 22.136], [1.638, 3.984, 22.107], [-3.843, 3.391, 22.158], [-2.171, 11.129, 22.149], [4.162, 5.767, 22.156], [1.209, 6.958, 22.16], [-4.257, 6.356, 22.114], [-7.218, 7.558, 22.115], [-0.892, 2.187, 22.125], [-0.082, 3.829, 24.642], [-0.508, 6.797, 24.776], [-3.479, 7.994, 24.708], [-6.398, 9.2, 24.669], [2.001, 8.594, 24.694], [-0.929, 9.778, 24.718], [-3.885, 10.978, 24.739], [2.452, 5.644, 24.774], [-3.027, 4.999, 24.69], [-5.976, 6.184, 24.64], [0.348, 0.837, 24.699]]}, "structure_relaxed_in_r2scan": {"lattice_angstrom": [[4.639, 6.561, 0.0], [-9.278, 6.561, 0.0], [-5.534, 1.026, 41.849]], "species": ["Hf", "Hf", "Hf", "Hf", "Hf", "Hf", "Hf", "Hf", "Hf", "Hf", "Hf", "Hf", "Te", "Te", "Hf", "Te", "Hf", "Hf", "Hf", "Hf", "Hf", "Hf", "Cd", "Te", "Cd", "Te", "Cd", "Cd", "Te", "Te", "Te", "Te", "Cd", "Cd", "Cd", "Te", "Te", "Te", "Cd", "Cd", "Cd", "Te", "Te", "Te", "Cd", "Cd", "Cd", "Te", "Te", "Te", "Cd", "Cd", "Cd", "Te", "Te", "Te", "Cd", "Cd", "Cd", "Te", "Te", "Te", "Cd", "Cd", "Cd", "Te", "Te", "Te", "Cd", "Cd", "Cd", "Cd", "Cd", "Cd", "Te", "Te", "Te", "Cd", "Cd", "Te", "Cd", "Te", "Te", "Te", "Te", "Hf", "Hf", "Hf", "Hf", "Hf", "Hf", "Hf", "Hf", "Hf", "Hf", "Hf", "Hf", "Hf", "Hf", "Hf", "Hf", "Hf", "Hf", "Hf", "Hf", "Hf", "Hf", "Hf", "Hf", "Hf", "Hf", "Hf", "Hf", "Hf", "Hf", "Hf", "Hf", "Hf", "Hf", "Hf", "Hf", "Hf", "Hf", "Hf", "Hf", "Hf", "Hf", "Hf", "Hf", "Hf", "Hf", "Hf", "Hf", "Hf", "Hf", "Hf", "Hf", "Hf", "Hf", "Hf"], "cartesian_positions_angstrom": [[-1.605, 6.399, -14.778], [1.328, 5.298, -14.636], [-2.052, 9.413, -14.491], [-4.724, 7.773, -14.703], [3.703, 7.096, -14.674], [-4.243, 4.766, -14.534], [-5.092, 10.652, -14.502], [-1.284, 3.414, -14.437], [-7.138, 5.874, -14.536], [1.623, 2.344, -14.358], [0.798, 8.254, -14.37], [-0.405, 5.24, -12.286], [-3.198, 6.811, -12.376], [-4.369, 12.548, -12.215], [-3.696, 9.618, -11.897], [-5.87, 4.552, -11.917], [2.079, 6.965, -11.958], [-6.225, 7.519, -11.968], [-3.022, 3.735, -11.946], [-0.112, 2.334, -11.682], [2.509, 3.963, -11.797], [-0.713, 8.256, -11.583], [0.707, 5.493, -9.68], [-2.809, 2.136, -9.582], [-5.198, 9.283, -9.502], [-7.735, 7.937, -9.339], [-2.22, 5.502, -9.618], [3.579, 5.689, -9.421], [-2.429, 8.455, -9.154], [-4.634, 5.221, -7.133], [-4.749, 11.388, -6.869], [-0.081, 4.913, -6.976], [-2.159, 10.052, -6.813], [-7.132, 9.706, -7.003], [-2.539, 3.392, -6.835], [-2.32, 8.201, -4.639], [-6.959, 8.201, -4.639], [-2.32, 1.64, -4.639], [-4.639, 6.561, -4.639], [-9.278, 6.561, -4.639], [0.0, 6.561, -4.639], [-4.639, 4.92, -2.32], [-4.639, 11.481, -2.32], [0.0, 4.92, -2.32], [-2.32, 9.841, -2.32], [-6.959, 9.841, -2.32], [-2.32, 3.28, -2.32], [-2.32, 8.201, 0.0], [-6.959, 8.201, 0.0], [-2.32, 1.64, 0.0], [-4.639, 6.561, 0.0], [-9.278, 6.561, 0.0], [0.0, 6.561, 0.0], [-4.639, 4.92, 2.32], [-4.639, 11.481, 2.32], [0.0, 4.92, 2.32], [-2.32, 9.841, 2.32], [-6.959, 9.841, 2.32], [-2.32, 3.28, 2.32], [-2.32, 8.201, 4.639], [-6.959, 8.201, 4.639], [-2.32, 1.64, 4.639], [-4.639, 6.561, 4.639], [-9.278, 6.561, 4.639], [0.0, 6.561, 4.639], [-4.58, 5.058, 7.085], [-4.62, 11.256, 6.748], [-0.111, 5.007, 7.021], [-2.135, 9.873, 6.907], [-7.126, 9.926, 6.872], [-2.346, 3.265, 7.001], [-9.237, 6.689, 8.59], [-4.682, 6.971, 9.24], [-0.102, 6.599, 9.426], [2.362, 8.021, 9.268], [-7.149, 8.377, 9.198], [-2.274, 8.452, 9.317], [1.012, 2.52, 11.886], [-2.584, 9.371, 12.056], [-0.572, 5.273, 11.982], [3.065, 7.61, 12.07], [-7.736, 6.043, 12.133], [-4.314, 6.666, 12.162], [-5.847, 10.715, 12.065], [0.514, 9.291, 12.36], [2.288, 5.628, 14.371], [-0.518, 6.918, 14.349], [-3.008, 4.96, 14.153], [0.305, 0.843, 14.456], [-0.108, 3.715, 14.457], [-6.01, 6.127, 14.475], [-3.925, 10.918, 14.414], [-3.41, 7.922, 14.577], [-6.415, 9.126, 14.412], [2.114, 8.596, 14.7], [-1.048, 9.83, 14.672], [4.084, 5.744, 16.871], [-1.352, 5.147, 16.788], [1.182, 6.894, 16.955], [-4.301, 6.263, 16.929], [1.664, 3.931, 16.935], [-7.225, 7.525, 16.948], [-4.694, 9.298, 16.947], [-1.708, 8.092, 17.055], [-3.853, 3.373, 17.016], [-0.827, 2.15, 17.079], [-2.253, 11.121, 17.029], [-0.093, 3.817, 19.558], [-0.509, 6.772, 19.592], [-3.489, 7.989, 19.599], [-6.442, 9.174, 19.578], [1.986, 8.571, 19.629], [-0.944, 9.782, 19.615], [-3.934, 10.959, 19.586], [2.443, 5.607, 19.575], [-3.019, 5.003, 19.529], [-5.997, 6.195, 19.576], [0.34, 0.797, 19.578], [-1.29, 5.152, 22.12], [-1.706, 8.145, 22.137], [-4.686, 9.341, 22.165], [1.651, 3.973, 22.152], [-3.834, 3.387, 22.152], [-2.169, 11.113, 22.156], [4.195, 5.754, 22.16], [1.238, 6.947, 22.175], [-4.214, 6.335, 22.103], [-7.19, 7.557, 22.112], [-0.87, 2.189, 22.138], [-0.065, 3.852, 24.766], [-0.513, 6.79, 24.765], [-3.519, 8.005, 24.706], [-6.395, 9.192, 24.778], [1.957, 8.589, 24.749], [-0.909, 9.787, 24.759], [-3.871, 10.968, 24.793], [2.461, 5.615, 24.792], [-2.996, 4.982, 24.758], [-5.961, 6.163, 24.614], [0.344, 0.832, 24.707]]}}, {"contact_face": "(0001)", "contact_strains_percent": [-0.1, -6.3], "area_angstrom2": 91.3, "formula": "Cd36Hf66Te40", "electron_barrier_eV": -0.21, "hole_barrier_eV": 1.45, "interface_energy_J_per_m2": 0.35, "k_mesh": [4, 2, 1], "largest_force_eV_per_angstrom": 0.11, "relaxation_settled": true, "thickest_mixed_layer_angstrom": 0.0, "contact_atoms": 66, "contact_atoms_over_3.6_angstrom_from_the_semiconductors": 44, "structure_from_the_learned_potential": {"lattice_angstrom": [[4.639, 6.561, 0.0], [-9.278, 6.561, 0.0], [2.961, 1.53, 43.811]], "species": ["Hf", "Hf", "Hf", "Hf", "Hf", "Hf", "Hf", "Hf", "Hf", "Hf", "Hf", "Hf", "Hf", "Hf", "Hf", "Hf", "Hf", "Hf", "Hf", "Hf", "Hf", "Hf", "Te", "Te", "Te", "Te", "Cd", "Cd", "Cd", "Te", "Cd", "Te", "Te", "Te", "Cd", "Cd", "Te", "Te", "Te", "Cd", "Cd", "Cd", "Te", "Te", "Te", "Cd", "Cd", "Cd", "Te", "Te", "Te", "Cd", "Cd", "Cd", "Te", "Te", "Te", "Cd", "Cd", "Cd", "Te", "Te", "Te", "Cd", "Cd", "Cd", "Te", "Te", "Te", "Cd", "Cd", "Cd", "Te", "Te", "Te", "Cd", "Cd", "Cd", "Cd", "Cd", "Te", "Te", "Cd", "Te", "Cd", "Te", "Cd", "Te", "Te", "Cd", "Cd", "Te", "Cd", "Cd", "Te", "Te", "Te", "Te", "Hf", "Hf", "Hf", "Hf", "Hf", "Hf", "Hf", "Hf", "Hf", "Hf", "Hf", "Hf", "Hf", "Hf", "Hf", "Hf", "Hf", "Hf", "Hf", "Hf", "Hf", "Hf", "Hf", "Hf", "Hf", "Hf", "Hf", "Hf", "Hf", "Hf", "Hf", "Hf", "Hf", "Hf", "Hf", "Hf", "Hf", "Hf", "Hf", "Hf", "Hf", "Hf", "Hf", "Hf"], "cartesian_positions_angstrom": [[-1.76, 8.462, -17.024], [-3.486, 2.405, -16.944], [-0.489, 3.011, -16.9], [0.31, 5.988, -16.897], [-7.704, 7.215, -16.895], [-2.656, 5.461, -16.894], [-3.918, 10.846, -16.868], [-4.72, 7.81, -16.847], [-6.849, 10.24, -16.807], [3.281, 6.606, -16.797], [-5.56, 4.84, -16.778], [-3.29, 9.156, -14.556], [-2.213, 3.683, -14.546], [-6.461, 8.47, -14.462], [1.571, 7.298, -14.372], [-1.351, 6.865, -14.501], [0.649, 4.336, -14.26], [-0.114, 1.391, -14.289], [-7.176, 5.551, -14.252], [-0.383, 9.739, -14.274], [-5.556, 11.433, -14.135], [-4.247, 6.236, -14.072], [-4.831, 8.998, -12.195], [-1.877, 5.283, -12.206], [-8.826, 6.3, -12.0], [1.711, 5.616, -11.899], [-2.518, 2.336, -11.939], [-1.69, 8.476, -11.896], [1.312, 2.661, -11.802], [-5.557, 4.854, -11.82], [-4.804, 6.53, -9.453], [-7.022, 8.353, -9.223], [-2.312, 1.818, -9.192], [-2.287, 7.93, -9.212], [0.199, 6.528, -9.206], [-0.026, 0.17, -9.026], [-4.721, 4.976, -7.04], [-4.587, 11.441, -6.961], [0.027, 4.899, -6.945], [-2.272, 9.761, -6.997], [-6.924, 9.885, -6.857], [-2.386, 3.422, -6.831], [-2.32, 8.201, -4.639], [-6.959, 8.201, -4.639], [-2.32, 1.64, -4.639], [-4.639, 6.561, -4.639], [-9.278, 6.561, -4.639], [0.0, 6.561, -4.639], [-4.639, 4.92, -2.32], [-4.639, 11.481, -2.32], [0.0, 4.92, -2.32], [-2.32, 9.841, -2.32], [-6.959, 9.841, -2.32], [-2.32, 3.28, -2.32], [-2.32, 8.201, 0.0], [-6.959, 8.201, 0.0], [-2.32, 1.64, 0.0], [-4.639, 6.561, 0.0], [-9.278, 6.561, 0.0], [0.0, 6.561, 0.0], [-4.639, 4.92, 2.32], [-4.639, 11.481, 2.32], [0.0, 4.92, 2.32], [-2.32, 9.841, 2.32], [-6.959, 9.841, 2.32], [-2.32, 3.28, 2.32], [-2.32, 8.201, 4.639], [-6.959, 8.201, 4.639], [-2.32, 1.64, 4.639], [-4.639, 6.561, 4.639], [-9.278, 6.561, 4.639], [0.0, 6.561, 4.639], [-4.655, 4.904, 6.958], [-4.638, 11.433, 6.927], [0.011, 4.947, 6.984], [-2.321, 9.801, 6.969], [-6.97, 9.826, 6.947], [-2.307, 3.332, 6.895], [-0.034, 6.73, 9.182], [0.005, -0.01, 9.163], [-6.927, 8.123, 9.258], [-2.274, 1.637, 9.201], [-4.586, 6.503, 9.28], [-2.39, 8.255, 9.384], [2.308, 3.373, 11.351], [-4.624, 4.666, 11.469], [-2.166, 3.274, 11.45], [0.035, 5.031, 11.476], [-4.751, 11.625, 11.576], [-2.504, 9.837, 11.786], [-3.954, 5.224, 14.118], [-3.488, 8.202, 14.119], [3.8, 5.94, 14.196], [0.238, 5.494, 14.222], [-6.855, 9.449, 14.334], [-1.382, 2.587, 14.335], [-0.125, 8.479, 14.425], [-7.038, 5.499, 14.544], [-1.892, 9.488, 16.482], [-2.559, 6.441, 16.492], [-7.689, 7.992, 16.573], [-3.424, 3.421, 16.554], [-4.83, 8.787, 16.58], [2.382, 4.634, 16.645], [-0.435, 3.968, 16.681], [3.265, 7.503, 16.724], [0.337, 6.94, 16.804], [-5.455, 5.815, 16.833], [-4.028, 11.742, 16.854], [-2.203, 4.757, 19.078], [-6.426, 9.468, 19.137], [-1.374, 7.728, 19.126], [-5.129, 4.054, 19.157], [-0.066, 2.301, 19.184], [1.627, 8.322, 19.192], [-3.46, 10.047, 19.211], [-7.246, 6.469, 19.224], [-4.266, 7.096, 19.218], [3.671, 5.892, 19.288], [0.749, 5.295, 19.267], [2.438, 4.565, 21.793], [-7.68, 8.162, 21.774], [-3.876, 11.739, 21.822], [0.329, 6.993, 21.791], [-0.525, 3.981, 21.774], [-1.355, 1.001, 21.803], [-1.773, 9.357, 21.766], [-2.602, 6.384, 21.754], [-3.456, 3.42, 21.749], [-4.733, 8.763, 21.774], [-5.565, 5.78, 21.796], [3.716, 5.862, 24.356], [-6.413, 9.44, 24.344], [-7.254, 6.486, 24.37], [1.608, 8.274, 24.308], [0.77, 5.294, 24.323], [-0.076, 2.293, 24.33], [-5.158, 4.098, 24.311], [-1.353, 7.683, 24.364], [-2.183, 4.716, 24.316], [-3.457, 10.062, 24.353], [-4.283, 7.062, 24.363]]}, "structure_relaxed_in_r2scan": {"lattice_angstrom": [[4.639, 6.561, 0.0], [-9.278, 6.561, 0.0], [2.933, 1.52, 43.827]], "species": ["Hf", "Hf", "Hf", "Hf", "Hf", "Hf", "Hf", "Hf", "Hf", "Hf", "Hf", "Hf", "Hf", "Hf", "Hf", "Hf", "Hf", "Hf", "Hf", "Hf", "Hf", "Hf", "Te", "Te", "Te", "Te", "Cd", "Cd", "Cd", "Te", "Cd", "Te", "Te", "Te", "Cd", "Cd", "Te", "Te", "Te", "Cd", "Cd", "Cd", "Te", "Te", "Te", "Cd", "Cd", "Cd", "Te", "Te", "Te", "Cd", "Cd", "Cd", "Te", "Te", "Te", "Cd", "Cd", "Cd", "Te", "Te", "Te", "Cd", "Cd", "Cd", "Te", "Te", "Te", "Cd", "Cd", "Cd", "Te", "Te", "Te", "Cd", "Cd", "Cd", "Cd", "Cd", "Te", "Te", "Cd", "Te", "Cd", "Te", "Cd", "Te", "Te", "Cd", "Cd", "Te", "Cd", "Cd", "Te", "Te", "Te", "Te", "Hf", "Hf", "Hf", "Hf", "Hf", "Hf", "Hf", "Hf", "Hf", "Hf", "Hf", "Hf", "Hf", "Hf", "Hf", "Hf", "Hf", "Hf", "Hf", "Hf", "Hf", "Hf", "Hf", "Hf", "Hf", "Hf", "Hf", "Hf", "Hf", "Hf", "Hf", "Hf", "Hf", "Hf", "Hf", "Hf", "Hf", "Hf", "Hf", "Hf", "Hf", "Hf", "Hf", "Hf"], "cartesian_positions_angstrom": [[-1.762, 8.471, -17.005], [-3.474, 2.391, -16.938], [-0.458, 2.999, -16.883], [0.302, 5.981, -16.855], [-7.717, 7.232, -16.875], [-2.675, 5.473, -16.846], [-3.923, 10.85, -16.842], [-4.726, 7.788, -16.794], [-6.842, 10.256, -16.787], [3.272, 6.608, -16.774], [-5.567, 4.845, -16.787], [-3.291, 9.153, -14.501], [-2.193, 3.682, -14.544], [-6.482, 8.504, -14.397], [1.532, 7.323, -14.372], [-1.364, 6.893, -14.492], [0.671, 4.321, -14.277], [-0.125, 1.39, -14.298], [-7.183, 5.574, -14.292], [-0.386, 9.723, -14.32], [-5.571, 11.45, -14.178], [-4.247, 6.216, -14.16], [-4.842, 9.002, -12.157], [-1.843, 5.262, -12.199], [-8.791, 6.26, -12.012], [1.722, 5.653, -11.908], [-2.501, 2.305, -11.954], [-1.644, 8.472, -11.927], [1.237, 2.685, -11.805], [-5.536, 4.864, -11.87], [-4.818, 6.55, -9.52], [-7.045, 8.345, -9.203], [-2.33, 1.801, -9.169], [-2.292, 7.939, -9.21], [0.167, 6.525, -9.218], [-0.037, 0.167, -9.049], [-4.718, 4.998, -7.04], [-4.592, 11.439, -6.95], [0.02, 4.897, -6.922], [-2.265, 9.768, -7.026], [-6.932, 9.88, -6.88], [-2.397, 3.423, -6.856], [-2.32, 8.201, -4.639], [-6.959, 8.201, -4.639], [-2.32, 1.64, -4.639], [-4.639, 6.561, -4.639], [-9.278, 6.561, -4.639], [0.0, 6.561, -4.639], [-4.639, 4.92, -2.32], [-4.639, 11.481, -2.32], [0.0, 4.92, -2.32], [-2.32, 9.841, -2.32], [-6.959, 9.841, -2.32], [-2.32, 3.28, -2.32], [-2.32, 8.201, 0.0], [-6.959, 8.201, 0.0], [-2.32, 1.64, 0.0], [-4.639, 6.561, 0.0], [-9.278, 6.561, 0.0], [0.0, 6.561, 0.0], [-4.639, 4.92, 2.32], [-4.639, 11.481, 2.32], [0.0, 4.92, 2.32], [-2.32, 9.841, 2.32], [-6.959, 9.841, 2.32], [-2.32, 3.28, 2.32], [-2.32, 8.201, 4.639], [-6.959, 8.201, 4.639], [-2.32, 1.64, 4.639], [-4.639, 6.561, 4.639], [-9.278, 6.561, 4.639], [0.0, 6.561, 4.639], [-4.654, 4.907, 6.937], [-4.636, 11.431, 6.902], [0.015, 4.95, 6.964], [-2.318, 9.796, 6.996], [-6.971, 9.819, 6.979], [-2.307, 3.328, 6.926], [-0.03, 6.72, 9.194], [0.001, -0.024, 9.161], [-6.933, 8.118, 9.258], [-2.268, 1.639, 9.204], [-4.582, 6.502, 9.288], [-2.383, 8.257, 9.382], [2.302, 3.383, 11.376], [-4.64, 4.658, 11.435], [-2.173, 3.295, 11.482], [0.033, 5.046, 11.463], [-4.752, 11.631, 11.545], [-2.517, 9.845, 11.839], [-3.947, 5.169, 14.133], [-3.397, 8.117, 14.131], [3.694, 5.963, 14.194], [0.306, 5.491, 14.255], [-6.753, 9.435, 14.342], [-1.316, 2.63, 14.311], [-0.04, 8.502, 14.441], [-7.061, 5.452, 14.503], [-1.866, 9.445, 16.539], [-2.565, 6.428, 16.532], [-7.68, 8.022, 16.629], [-3.426, 3.444, 16.6], [-4.791, 8.765, 16.556], [2.357, 4.643, 16.665], [-0.479, 3.987, 16.715], [3.234, 7.477, 16.701], [0.333, 6.92, 16.82], [-5.482, 5.782, 16.77], [-4.037, 11.776, 16.823], [-2.222, 4.773, 19.09], [-6.405, 9.483, 19.11], [-1.382, 7.729, 19.14], [-5.135, 4.043, 19.148], [-0.064, 2.279, 19.149], [1.63, 8.324, 19.174], [-3.45, 10.047, 19.176], [-7.239, 6.491, 19.194], [-4.27, 7.096, 19.175], [3.662, 5.904, 19.267], [0.746, 5.271, 19.272], [2.422, 4.573, 21.79], [-7.698, 8.179, 21.776], [-3.884, 11.742, 21.832], [0.31, 7.01, 21.802], [-0.552, 3.991, 21.786], [-1.371, 1.015, 21.808], [-1.799, 9.374, 21.78], [-2.615, 6.398, 21.768], [-3.479, 3.425, 21.764], [-4.752, 8.779, 21.752], [-5.566, 5.789, 21.797], [3.715, 5.844, 24.372], [-6.429, 9.423, 24.354], [-7.258, 6.476, 24.38], [1.605, 8.256, 24.326], [0.768, 5.273, 24.332], [-0.087, 2.266, 24.358], [-5.176, 4.098, 24.317], [-1.357, 7.672, 24.381], [-2.19, 4.71, 24.34], [-3.477, 10.051, 24.368], [-4.291, 7.046, 24.394]]}}], "notes_on_the_results": {"notes": ["in cells 1 and 2 the two interfaces together are rich in the semiconductor's anions, as the search could choose among a face's endings and add atoms; a real contact with fewer to draw on could have another barrier", "at electron barriers under 0.12 eV the Fermi level is inside r²SCAN's own conduction band, whose electrons may hold the barrier up", "the search could add or remove atoms at the chemical potentials given, as if from a reservoir, and the interface energy includes what that gained; had the two crystals been their only source, with pure elements left over, the same cells would give 0.55 J/m², or less if those elements reacted in turn", "the calculated gap is 0.2 to 0.4 eV narrower than the measured one"]}, "run_times": ["structure search with the learned potential PET-MAD, 2 runs (140 to 142 atoms): 1,010 to 1,036 s each on 16 vCPUs (AMD EPYC).", "r²SCAN relaxation in our DFT code, 2 runs (140 to 142 atoms): 407 to 1,755 s each on 16 vCPUs (AMD EPYC, Intel Xeon).", "r²SCAN single point in our DFT code (140 atoms): 1,521 s on 60 vCPUs (Intel Xeon).", "r²SCAN single point in our DFT code (142 atoms): 374 s on 60 vCPUs (Intel Xeon)."]}